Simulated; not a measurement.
{"formula": "CaCl2·6H2O", "space_group": "P321", "property": "band gap", "method": {"name": "HSE06, without phonons or spin–orbit coupling, but for the values that name the coupling", "program": "dft"}, "structure": {"cell": {"a": 7.796, "c": 3.835}, "sites": [["Ca", "1a", 0, 0, 0], ["O", "3e", 0.3126, 0, 0], ["O", "3f", 0.7867, 0, 0.5], ["H", "6g", 0.0997, 0.4374, 0.8975], ["H", "6g", 0.1137, 0.7674, 0.4731], ["Cl", "2d", "1/3", "2/3", 0.5659]], "relaxed_in": "r²SCAN+rVV10", "starting_structure": "a measured one from the Crystallography Open Database"}, "values": {"band_gap_eV": 6.45, "gap_type": "direct", "valence_top_at": "Γ", "conduction_bottom_at": "Γ", "least_direct_gap_eV": 6.45, "band_gap_with_spin_orbit_eV": 6.45}, "ground_state": {"method": "r²SCAN+rVV10", "program": "dft", "energy_above_hull_meV_per_atom": 0, "band_gap_eV": 5.47, "magnetic_order": "none"}, "notes_on_the_results": {"notes": ["Spin–orbit coupling doesn't change the gap in r²SCAN on this structure, and so is taken not to change HSE06's."], "on_the_method": {"known_error": "In our tests on 19 crystals other than halides to which it gave over 6 eV, HSE06 missed the measured gap, mostly an edge of absorption, by 0.65 eV on average, and was usually too narrow."}}, "run_times": {"this_property": ["HSE06 single point with band energies (21 atoms, 36 k-points, bands at 3 k-points): 17 s on 16 vCPUs (AMD EPYC).", "r²SCAN single point, 2 runs (21 atoms): 7 s (45 k-points) and 17 s (250 k-points) on 4 vCPUs (AMD EPYC).", "r²SCAN single point with band energies (21 atoms, 45 k-points, bands at 65 k-points): 8 s on 16 vCPUs (AMD EPYC).", "r²SCAN single point with band energies (21 atoms, 45 k-points, bands at 3 k-points): 9 s on 4 vCPUs (AMD EPYC).", "r²SCAN+SOC single point with band energies (21 atoms, 45 k-points, with a search for the band edges over many further k-points): 22 s on 16 vCPUs (AMD EPYC).", "Together these used 15 vCPU-minutes.", "Of these, the runs added for a study of the band edges with spin–orbit coupling (methods run: r²SCAN, r²SCAN+SOC) used 10 vCPU-minutes.", "A calculation may also rest on runs that weren't added for it."]}}